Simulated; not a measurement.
{"formula": "Fe3Sn4", "space_group": "C2/m", "property": "relaxed structure and formation energy", "method": {"name": "r²SCAN", "program": "dft", "known_error": "On magnetic metals in our tests, it missed measured formation enthalpies by 0.08 eV per atom and volumes by 2% on average. Its competing phases and elements may have used one too. Put on one zero, their energies agreed within 0.13 meV per atom in nine of ten, but about one magnetic run in fifty ended in another state."}, "notes": ["A learned potential took the relaxation's first steps, and DFT finished it. No distortion of lower symmetry was looked for, except any that an order of spins or orbitals brings, so the crystal may be unstable against one.", "The values with spin–orbit coupling rest on a further run, with no atom moved and the spins started along c. All the others leave it out.", "The hull is built from a list of measured and predicted phases of these elements, in the same method. Most of those were relaxed by a learned potential and then loosely by DFT, which in a few left the potential's cell as it was.", "In our tests the cohesive energies of 22 transition metals missed by 0.4 eV per atom on average, and a compound carries its elements' errors in proportion.", "The states at the Fermi level are averaged over about 0.1 eV.", "A label such as Fe1 counts that element's sites, in the structure's order.", "The formation energy is relative to ferromagnetic bcc Fe and grey Sn.", "Our list of phases has no other structure of this formula, so none was compared.", "r²SCAN puts the magnetic metals Cr, Fe and Co too low in energy beside many of their compounds, so one that has been made can seem unstable, most of all where that element is among its competing phases. In our tests, the formation energies of CoSb, Co₂P, Zr₂Co, HfCo₂, FeGe, FeSi and Cr₃Si lay about 0.1 to 0.2 eV per atom above measured ones, but those of Pt's alloys with Cr or Fe (CrPt₃, FePt, FePt₃ and Fe₃Pt) lay about as far below. r²SCAN puts grey tin, the reference for Sn, about 0.1 eV per atom too far below white tin, the metal (against the real difference in Mehl et al., arXiv:2010.07168). So a metal's formation energy can be about 0.1 eV too high for each Sn atom, as our fit to measured intermetallics also finds, with a wide scatter. That changes its energy above the hull only where elemental Sn is a competing phase.", "r²SCAN can give a metal moments that are too large, or that the real one lacks, and can choose the wrong order."], "values": {"formation_energy_eV_per_atom": 0.117, "energy_above_hull_meV_per_atom": 117, "cohesive_energy_eV_per_atom": 3.75, "band_gap_eV": 0.0, "states_at_fermi_level_per_eV_per_atom": 0.48, "unenhanced_sommerfeld_coefficient_mJ_per_K2_per_mol_of_atoms": 1.14, "density_g_per_cm3": 8.0, "volume_Å3_per_atom": 19.05, "magnetic_order": "antiferromagnetic", "kind_of_order_is_decided_in_this_method": true, "net_moment_μB_per_formula_unit": 0.0, "formation_energy_with_spin_orbit_eV_per_atom": 0.118, "band_gap_with_spin_orbit_eV": 0.0, "states_at_fermi_level_with_spin_orbit_per_eV_per_atom": 0.48, "dimensions_of_bonding": 3, "is_polar": false, "nearest_neighbours_Å": {"Fe–Fe": 2.57, "Fe–Sn": 2.62}, "neighbours": {"Fe1": "6 Sn (2 at 2.62 and 4 at 2.66 Å) and 2 Fe at 2.75 Å", "Fe2": "3 Fe (2 at 2.57 and 1 at 2.75 Å) and 7 Sn at 2.66 to 2.88 Å", "Sn1": "5 Fe at 2.62 to 2.88 Å and 4 Sn (2 at 3.05 and 2 at 3.37 Å)", "Sn2": "5 Fe (2 at 2.66, 2 at 2.76 and 1 at 2.78 Å) and 4 Sn (1 at 2.91, 1 at 3.25 and 2 at 3.37 Å)"}, "lowest_mixture_of_other_formulas": [{"formula": "Sn", "share_of_atoms": 0.571}, {"formula": "Fe", "share_of_atoms": 0.429}], "energy_above_that_mixture_meV_per_atom": 117}, "structure": {"cell": {"a": 12.493, "b": 4.207, "c": 5.342, "beta": 108.24}, "sites": [["Fe", "2a", 0, 0, 0], ["Fe", "4i", 0.2122, 0, 0.3619], ["Sn", "4i", 0.1741, 0, 0.8246], ["Sn", "4i", 0.4353, 0, 0.684]], "relaxed_in": "r²SCAN", "before_relaxation": {"source": "a calculated one from the Alexandria database", "space_group": "C2/m", "cell": {"a": 12.391, "b": 4.206, "c": 5.33, "beta": 108.8}, "sites": [["Fe", "2a", 0, 0, 0], ["Fe", "4i", 0.2109, 0, 0.3555], ["Sn", "4i", 0.1705, 0, 0.8173], ["Sn", "4i", 0.4333, 0, 0.6924]]}}, "notes_on_the_results": {"notes": ["The relaxed crystal is itself among the listed phases, one built by analogy with a form of Ni₃Sn₄."]}, "run_times": {"relaxation_and_ground_state": ["The learned potential PET-OMat, first guess at the structure, which DFT may not use (7 atoms): 9 s on 4 vCPUs (AMD EPYC).", "r²SCAN single point, 14 runs: from 5 s (7 atoms, 243 k-points, light settings) to 41 s (14 atoms, 120 k-points, spin-polarised, light settings) on 4 vCPUs, summing to 5.7 min.", "r²SCAN single point, 8 runs (spin-polarised): from 7 s (14 atoms, 120 k-points, light settings) to 35 s (14 atoms, 384 k-points) on 16 vCPUs, summing to 2.0 min.", "r²SCAN relaxation (7 atoms, 315 k-points, spin-polarised, 6 steps): 4 s on one H100 GPU.", "r²SCAN relaxation, 2 runs (14 atoms, spin-polarised): 20 s (150 k-points, 8 steps) and 25 s (144 k-points, 5 steps) on 16 vCPUs.", "r²SCAN relaxation (14 atoms, 150 k-points, spin-polarised, 2 steps): 33 s on 4 vCPUs (Intel Xeon 6975P-C).", "r²SCAN single point with band energies (14 atoms, 384 k-points, bands at 239 k-points, spin-polarised): 55 s on 16 vCPUs (AMD EPYC).", "r²SCAN single point with density of states (14 atoms, 100 k-points, 800-point k-mesh for the density of states, spin-polarised): 35 s on 16 vCPUs (Intel Xeon).", "r²SCAN+SOC single point with density of states (14 atoms, 100 k-points, 800-point k-mesh for the density of states): 9.1 min on 16 vCPUs (AMD EPYC).", "Together these used 4.0 vCPU-hours and 4 s of an H100."]}}